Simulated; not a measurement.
{"formula": "SrCaY4S8", "space_group": "R3m", "property": "Bader charges", "method": {"name": "r²SCAN+rVV10, with Bader's analysis of the density", "program": "our DFT code", "known_error": "In our tests on over 100 crystals, our DFT code's and VASP's mean charges of an element differed by 0.01 e in the median, and by about 0.3 e at most, in perchlorates, where our DFT code's match a calculation with all the electrons."}, "notes": ["A Bader charge is not an oxidation state: in a salt it's usually smaller, and in an alloy it also counts how the atoms share the space.", "Our own script averages the atoms' charges, and gives any maximum of the density on a bond between two like atoms of a non-metal or metalloid to those atoms.", "The remaining notes are on the crystal's structure and ground state.", "The gap in r²SCAN+rVV10 is typically 20 to 30% too narrow, by our tests."], "structure": {"cell": {"a": 8.092, "c": 20.25}, "sites": [["Sr", "3a", 0, 0, 0], ["Ca", "3a", 0, 0, 0.3748], ["Y", "3a", 0, 0, 0.6222], ["Y", "9b", 0.1698, 0.8302, 0.8313], ["S", "3a", 0, 0, 0.239], ["S", "3a", 0, 0, 0.7558], ["S", "9b", 0.1575, 0.8425, 0.0923], ["S", "9b", 0.1725, 0.8275, 0.5742]], "relaxed_in": "r²SCAN+rVV10", "starting_structure": "a calculated one from the Alexandria database"}, "values": {"mean_charges_e": {"Sr": 1.52, "Ca": 1.54, "Y": 2.05, "S": -1.41}, "mean_basin_volumes_Å3": {"Sr": 18.0, "Ca": 15.8, "Y": 15.5, "S": 35.9}}, "ground_state": {"method": "r²SCAN+rVV10", "program": "our DFT code", "energy_above_hull_meV_per_atom": 136, "magnetic_order": "none"}, "run_times": {"this_property": ["Our DFT code, r²SCAN+rVV10 single point with Bader charges (14 atoms, 5×5×5 k-mesh): 38 s on 4 vCPUs (AMD EPYC)."]}}